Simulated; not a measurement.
{"formula": "Ba2SrUO6", "space_group": "Fm-3m", "property": "refractive index and optical absorption", "method": {"name": "r²SCAN by independent particles, moved to HSE06's gap, without excitons, local fields, phonons or spin–orbit coupling", "program": "dft", "known_error": "In our tests on 54 crystals with direct gaps over 1.2 eV, it missed the refractive index measured below the gap by 3% on average, while Abbe numbers were about a quarter too high, and absorption near the edge was often only half the measured."}, "notes": ["With an empty 5f shell, the real absorption can begin far under HSE06's gap. UO₃'s begins about 1 eV under it (Wei et al., Chem. Sci. 16, 6744, 2025), and uranyl salts absorb from 2.5 eV (Skrodzki et al., Sci. Rep. 8, 11629, 2018), though our HSE06 gives UO₂F₂ a gap of 5.0 eV. If p, d or f levels of uranium form a band edge, spin–orbit coupling mixes them, which can brighten a weak or forbidden transition, though not one that parity forbids. r²SCAN misplaces the f levels of uranium, so the transitions from or to them are unreliable.", "The onsets share the error of HSE06's gap. In our three tests on gaps that end in an empty f level, HSE06 without spin–orbit coupling lay 0 to 1.1 eV above the measured optical gap.", "The remaining notes are on the crystal's structure and ground state.", "A real form can lie above another if it is made at high pressure or temperature. DFT can also misrank two forms, as r²SCAN puts rutile above anatase, and hcp Co above bcc.", "Where empty 5f levels set the gap, that in r²SCAN can be far narrower than a hybrid functional's, and we haven't tested it against measurement.", "With spin–orbit coupling a gap in r²SCAN is usually too narrow, so it needn't be nearer the real one than the gap without."], "caution": "Some of these results are doubtful; see the notes after them.", "structure": {"cell": {"a": 8.913}, "sites": [["Ba", "8c", 0.25, 0.25, 0.25], ["Sr", "4a", 0, 0, 0], ["U", "4b", 0.5, 0.5, 0.5], ["O", "24e", 0.2674, 0, 0]], "relaxed_in": "r²SCAN", "starting_structure": "a calculated one from the Materials Project"}, "values": {"refractive_index_at_long_wavelengths": 1.92, "electronic_permittivity": 3.67, "refractive_index_at_589_nm": 1.95, "abbe_number": 38, "onset_of_direct_absorption_at_1_per_μm_eV": 4.99, "onset_above_band_gap_eV": 0.76, "onset_of_direct_absorption_at_10_per_μm_eV": 5.58, "direct_absorption_at_589_nm_per_μm": 0, "efficiency_of_an_ideal_solar_cell_0.5_μm_thick_by_direct_absorption_percent": 0.0}, "ground_state": {"method": "r²SCAN", "program": "dft", "energy_above_hull_meV_per_atom": 74, "magnetic_order": "none"}, "notes_on_the_results": {"notes": ["Every transition is moved up by 1.71 eV, which makes the least direct gap 4.23 eV, as in HSE06. That is also its band gap.", "The transition across r²SCAN's least direct gap, at X, is forbidden or nearly so: its Kane energy 2|p|²/m is under 0.01 eV. No transition at that point up to 3.0 eV higher has a mean Kane energy of 1 eV.", "Direct absorption that is under 1 per μm, but can still matter in a thick piece, begins at the least direct gap of 4.23 eV.", "Up to 11 eV, the mean ε₂, smoothed by 0.1 eV, has peaks of 3.1 at 5.8 eV, 3.0 at 7.0 eV, 7.4 at 8.0 eV and 6.3 at 8.9 eV.", "Spin–orbit coupling, which is left out, narrows the least direct gap by 0.34 eV, and may move the onsets by as much.", "The remaining notes are on the crystal's structure and ground state.", "The crystal lies 74 meV per atom above another structure of this formula, one from the Materials Project in space group P2_1/c."]}, "run_times": {"this_property": ["HSE06 single point with band energies (10 atoms, 4×4×4 k-mesh, bands at 1 k-point): 28 s on 16 vCPUs (AMD EPYC).", "r²SCAN single point with independent-particle optics (10 atoms, 5×5×5 k-mesh, 103 bands, k·p interpolation between the k-points): 16 s on 4 vCPUs (AMD EPYC).", "r²SCAN single point with independent-particle optics (10 atoms, 5×5×5 k-mesh, 1 k-point for the optics, 45 empty bands): 5 s on 4 vCPUs (AMD EPYC).", "Together these used 8.9 vCPU-minutes."]}}